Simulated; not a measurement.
{"formula": "Cr(OH)F", "space_group": "P2_12_12_1", "property": "electric field gradients and quadrupole couplings", "method": {"name": "r²SCAN+U (U = 1 eV on Cr)", "program": "dft", "known_error": "In our tests on 74 crystals, none a known magnet or with a U, 83 quadrupole couplings lay typically 10% from the measured ones, but small ones can be far off, and in four salts with nearly degenerate d orbitals Fe's Mössbauer splittings were mostly 1.6 to 3 times too large."}, "notes": ["The gradients are for atoms at rest. Vzz is the tensor's principal value of largest size. A coupling is the size of eQVzz/h, for the isotope's tabulated quadrupole moment Q (Stone, IAEA, INDC(NDS)-0833, 2021).", "The gradients are those of the magnetic state, whose order, uneven filling of the orbitals or slight distortion can give a site a gradient or an asymmetry that the structure's symmetry forbids. Where it makes a site's atoms differ, the largest is given. An NQR line leaves out the hyperfine field of that order, which would split it.", "Our tests had no ²H. Where water or a CH₃, NH₃ or NH₄ group turns, a measured coupling is an average, and can be far smaller.", "The remaining notes are on the crystal's structure and ground state.", "In our tests on oxides, the gap in r²SCAN with a U missed measured ones by 0.5 eV on average, and was about as often too wide as too narrow.", "r²SCAN+U can choose the wrong magnetic order, or give one to a crystal that really has none."], "caution": "The crystal's structure or ground state is in some doubt; see the notes after the results.", "values": {"sites": {"Cr": {"Vzz_1e21_V_per_m2": -4.09, "asymmetry": 0.15, "isotope": "53Cr", "quadrupole_coupling_size_MHz": 14.8, "highest_NQR_line_MHz": 7.45}, "O": {"Vzz_1e21_V_per_m2": 7.93, "asymmetry": 0.3, "Vzz_axis": "towards a neighbouring H", "isotope": "17O", "quadrupole_coupling_size_MHz": 4.91, "highest_NQR_line_MHz": 1.45}, "H": {"Vzz_1e21_V_per_m2": 3.36, "asymmetry": 0.04, "isotope": "2H", "quadrupole_coupling_size_MHz": 0.232, "highest_NQR_line_MHz": 0.177}, "F": {"Vzz_1e21_V_per_m2": 5.27, "asymmetry": 0.43}}}, "structure": {"cell": {"a": 4.7, "b": 5.176, "c": 6.37}, "sites": [["Cr", "4a", 0.2264, 0.0245, 0.1258], ["O", "4a", 0.0007, 0.3704, 0.1212], ["H", "4a", 0.1591, 0.4931, 0.1078], ["F", "4a", 0.0631, 0.3059, 0.6284]], "relaxed_in": "r²SCAN+U (U = 1 eV on Cr)", "starting_structure": "a calculated one from the Open Quantum Materials Database"}, "ground_state": {"method": "r²SCAN+U", "program": "dft", "energy_above_hull_meV_per_atom": 109, "magnetic_order": "antiferromagnetic"}, "notes_on_the_results": {"notes": ["By Löwdin's projections, O's p orbital along the axis of Vzz holds 1.56 electrons, and the two across it 1.79 each on average. These counts move charge from anions to cations, so they compare only between sites with like neighbours, and to about 0.03 electron. In our tests such counts followed large changes of a gradient, but not always those of about 10%.", "The remaining notes are on the crystal's structure and ground state.", "The electrons with a U may settle in several states, and this is the lowest that a search found in this cell."]}, "run_times": {"this_property": ["r²SCAN+U single point with electric field gradients (16 atoms, 240 k-points, spin-polarised): 45 s on 16 vCPUs (Intel Xeon).", "r²SCAN+U single point (16 atoms, 240 k-points, spin-polarised): 55 s on 16 vCPUs (Intel Xeon).", "Together these used 27 vCPU-minutes."]}}